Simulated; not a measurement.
{"formula": "VPt", "space_group": "Pmma", "property": "vacancy", "of": {"defect": "Pt vacancy", "charge": 0}, "method": {"name": "r²SCAN supercell, relaxed in a fixed cell", "program": "dft", "known_error": "In 25 pure metals the vacancy's energy was 0.3 eV from the measured one on average and up to 1.1 eV off; no alloy or metallic compound was checked, and of magnetic compounds only two oxides, whose O vacancies were 0.3 and 0.9 eV too high."}, "notes": ["It is in an antiferromagnetic supercell of 48 atoms that repeats every 9.4 Å.", "In the compound the chemical potential of Pt is at most its element's, and wherever it is lower, the vacancy costs less by as much.", "The values leave out spin–orbit coupling.", "The remaining notes are on the crystal's structure and ground state.", "r²SCAN can give a metal moments that are too large, or that the real one lacks, and can choose the wrong order."], "structure": {"cell": {"a": 4.456, "b": 2.699, "c": 4.769}, "sites": [["V", "2e", 0.25, 0, 0.1725], ["Pt", "2f", 0.25, 0.5, 0.6766]], "relaxed_in": "r²SCAN", "starting_structure": "a calculated one from the Materials Project"}, "values": {"formation_energy_with_its_atom_put_in_its_element_eV": 3.47, "the_same_with_no_atom_moved_eV": 3.61, "element_as": "fcc Pt (space group Fm-3m)", "change_of_net_moment_muB": 0.0}, "ground_state": {"method": "r²SCAN", "program": "dft", "energy_above_hull_meV_per_atom": 0, "magnetic_order": "antiferromagnetic"}, "notes_on_the_results": {"notes": ["Relaxing moves the nearest atoms: 4 Pt by 0.05 Å inwards on average; 8 V by 0.02 Å inwards on average.", "A learned potential (PET-OMat) gave DFT its first guess, and found no other low minimum by pushing the atoms around this vacancy."]}, "run_times": {"this_property": ["The learned potential PET-OMat, relaxations of a supercell with a vacancy (47 atoms, 1 defect position): 18 s on 16 vCPUs (AMD EPYC).", "r²SCAN relaxation in a fixed cell, 2 runs (24 k-points, spin-polarised, 4 steps): 2.2 min (48 atoms) and 2.3 min (47 atoms) on 16 vCPUs (AMD EPYC).", "r²SCAN single point, 2 runs (spin-polarised): 30 s (8 atoms, 1,296 k-points) and 89 s (47 atoms, 24 k-points) on 16 vCPUs (AMD EPYC).", "r²SCAN single point (8 atoms, 144 k-points, spin-polarised): 44 s on 4 vCPUs (AMD EPYC).", "r²SCAN single point (47 atoms, 6×6×6 k-mesh, spin-polarised): 6.7 min on 32 vCPUs (AMD EPYC).", "Together these used 5.4 vCPU-hours.", "Its runs, timed or not, include those on the perfect crystal, but not any shared ones behind its element's energy."]}}